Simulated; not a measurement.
{"formula": "RbSrI2Br", "space_group": "P4/mmm", "property": "refractive index and optical absorption", "method": {"name": "r²SCAN+rVV10 by independent particles, moved to HSE06's gap, without excitons, local fields, phonons or spin–orbit coupling", "program": "dft", "known_error": "In our tests on 54 crystals with direct gaps over 1.2 eV, it missed the refractive index measured below the gap by 3% on average, while Abbe numbers were about a quarter too high, and absorption near the edge was often only half the measured."}, "notes": ["If p, d or f levels of I form a band edge, spin–orbit coupling mixes them, which can shrink the spread between polarisations.", "The onsets rest on HSE06's gap, which is too narrow in such halides, and leave out excitons, which lower a real edge and so take back part of that error. In our tests on five, that gap lay from 1.5 eV under the measured edge of absorption to 0.3 above it.", "The remaining notes are on the crystal's structure and ground state.", "The gap of a halide in r²SCAN+rVV10 is typically 25 to 35% too narrow, by our tests.", "With spin–orbit coupling a gap in r²SCAN+rVV10 is usually too narrow, so it needn't be nearer the real one than the gap without."], "caution": "Some of these results are doubtful; see the notes after them.", "values": {"refractive_index_at_long_wavelengths": 1.73, "electronic_permittivity": 3.0, "refractive_index_at_589_nm": 1.77, "refractive_index_at_589_nm_by_polarisation": {"across c": 1.78, "along c": 1.75}, "birefringence_at_long_wavelengths": 0.023, "birefringence_at_589_nm": 0.027, "abbe_number": 26, "onset_of_direct_absorption_at_1_per_μm_eV": 4.79, "onset_above_band_gap_eV": 0.34, "onset_of_direct_absorption_at_10_per_μm_eV": 5.49, "direct_absorption_at_589_nm_per_μm": 0, "efficiency_of_an_ideal_solar_cell_0.5_μm_thick_by_direct_absorption_percent": 0.0}, "structure": {"cell": {"a": 6.382, "c": 5.849}, "sites": [["Rb", "1a", 0, 0, 0], ["Sr", "1d", 0.5, 0.5, 0.5], ["I", "2e", 0, 0.5, 0.5], ["Br", "1c", 0.5, 0.5, 0]], "relaxed_in": "r²SCAN+rVV10", "starting_structure": "a calculated one from the Alexandria database"}, "ground_state": {"method": "r²SCAN+rVV10", "program": "dft", "energy_above_hull_meV_per_atom": 105, "magnetic_order": "none"}, "notes_on_the_results": {"notes": ["Every transition is moved up by 0.45 eV, which makes the least direct gap 4.74 eV, as in HSE06. The band gap in HSE06 is 4.45 eV, and without phonons nothing is absorbed between the two.", "The transition across r²SCAN+rVV10's least direct gap, at Γ, is allowed: its Kane energy 2|p|²/m is 3.72 eV, as a mean over polarisations (5.6 across c and 0.00 along c). That is summed over the 2 transitions within about 0.03 eV of the lowest. Another strong transition lies only 0.14 eV higher, and isn't counted.", "Some polarisation reaches 1 per μm at 4.77 eV, and at 4.90 eV all of them do, a spread of 0.14 eV. By axis, it is first reached at 4.77 eV across c and 4.90 eV along c.", "Up to 12 eV, the mean ε₂, smoothed by 0.1 eV, has peaks of 5.2 at 6.7 eV and 5.2 at 7.3 eV.", "Spin–orbit coupling, which is left out, narrows the least direct gap by 0.34 eV, and may move the onsets by as much."]}, "run_times": {"this_property": ["HSE06 single point with band energies (5 atoms, 36 k-points, bands at 4 k-points): 13 s on 16 vCPUs (Intel Xeon).", "r²SCAN+rVV10 single point with independent-particle optics (5 atoms, 72 k-points, 36-point k-mesh for the optics, 75 bands, k·p interpolation between the k-points): 31 s on 4 vCPUs (Intel Xeon).", "r²SCAN+rVV10 single point with independent-particle optics (5 atoms, 72 k-points, 1 k-point for the optics, 23 empty bands): 14 s on 4 vCPUs (Intel Xeon).", "Together these used 6.5 vCPU-minutes."]}}